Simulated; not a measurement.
{"formula": "MgMnCr4Se8", "space_group": "F-43m", "property": "magnetic ordering temperature, exchange couplings and magnons", "method": {"name": "r²SCAN fit to collinear orders' energies, with a classical Monte Carlo", "program": "The DFT code and UppASD 6.0.2", "known_error": "On insulators in our tests, it came within a quarter of the measured ordering temperature for 8 of 17, and was mostly too high."}, "notes": ["The couplings are from the energies of collinear orders, with the relaxed crystal held. 17 runs were made, in cells of up to 28 atoms. The k-meshes have 32 to 64 points.", "The magnons are from linear spin-wave theory without anisotropy.", "The Curie–Weiss temperature is much rougher than an ordering temperature, and can have the wrong sign where couplings compete.", "A coupling's neighbours are the number of such pairs that an atom of its first site has, on average.", "For Cr, Mn, Fe and Ni, r²SCAN's couplings are about 1.2 to 2.2 times too strong (judging by Alaei et al., arXiv:2504.15764). Classical spins order too low, which partly hides that in the temperature.", "The remaining notes are on the crystal's structure and ground state.", "r²SCAN can choose the wrong magnetic order, or give one to a crystal that really has none."], "caution": "The crystal's structure or ground state is in some doubt; see the notes after the results.", "structure": {"cell": {"a": 10.688}, "sites": [["Mg", "4a", 0, 0, 0], ["Mn", "4c", 0.25, 0.25, 0.25], ["Cr", "16e", 0.6253, 0.6253, 0.6253], ["Se", "16e", 0.3859, 0.3859, 0.3859], ["Se", "16e", 0.8628, 0.8628, 0.8628]], "relaxed_in": "r²SCAN", "starting_structure": "a guess, made by putting other elements into another crystal's structure, and relaxing or resizing it with learned potentials"}, "values": {"curie_temperature_K": 186, "mean_field_temperature_K": 289, "curie_weiss_temperature_K": 251, "model_keeps_the_order": true, "magnon_bandwidth_meV": 76, "spin_wave_stiffness_meV_Å2": 70, "exchange_stiffness_pJ_per_m": 1.6, "mean_spins_with_what_they_induce_μB": {"Mn": 5.0, "Cr": 3.0}, "chief_couplings": [{"pair": "Cr–Cr", "distance_Å": 3.77, "neighbours": 3, "J_meV": 12.8}, {"pair": "Cr–Cr", "distance_Å": 3.79, "neighbours": 3, "J_meV": 11.6}, {"pair": "Cr–Cr", "distance_Å": 6.54, "neighbours": 12, "J_meV": 0.21}, {"pair": "Cr–Cr", "distance_Å": 7.56, "neighbours": 6, "J_meV": -1.4}, {"pair": "Cr–Cr", "distance_Å": 7.56, "neighbours": 6, "J_meV": -0.4}, {"pair": "Mn–Cr", "distance_Å": 4.43, "neighbours": 12, "J_meV": 5.5}, {"pair": "Mn–Cr", "distance_Å": 6.94, "neighbours": 12, "J_meV": -1.1}, {"pair": "Mn–Cr", "distance_Å": 6.94, "neighbours": 4, "J_meV": 0.4}]}, "ground_state": {"method": "r²SCAN", "program": "dft", "energy_above_hull_meV_per_atom": 0, "magnetic_order": "ferromagnetic"}, "notes_on_the_results": {"notes": ["They are fitted to E = −Σ J e·e over pairs of unit vectors, so a positive J favours parallel spins. There are 9 couplings, out to 7.6 Å, which take in those of longer bonds. Of the couplings, 1 is too small to tell from none, and taken as none. The fit misses the energies by 0.19 meV per spin, where those energies span 51 meV per spin.", "All of one atom's couplings add up to: Mn +54.4, Cr +78.4 meV.", "In the model this order is stable against every small turn, so no spiral, canting or other order lies lower.", "With the same couplings, quantum spins that all had one S would have mean-field and Curie–Weiss temperatures (S + 1)/S times as large as these classical ones. But the model's moments differ in size, and if the real spins do too, no such factor holds.", "The remaining notes are on the crystal's structure and ground state.", "The gap depends on the magnetic order: on the k-points of the final runs in r²SCAN, an order with opposed spins at +14.4 meV per Mn or Cr atom has a gap about 0.4 eV wider than the given order's.", "Without a U, the gap in r²SCAN of a compound with moments on an open d shell can be several times too narrow."]}, "run_times": {"this_property": ["r²SCAN single point, 4 runs (14 atoms, 4×4×4 k-mesh, spin-polarised): 19 to 47 s each on 4 vCPUs (AMD EPYC), summing to 2.2 min.", "r²SCAN single point, 13 runs (28 atoms, spin-polarised): from 12 s (32 k-points) to 46 s (36 k-points) on 16 vCPUs (AMD EPYC), summing to 5.8 min.", "UppASD, classical Heisenberg Monte Carlo temperature scan with the model's ground state and spin waves (5 spins and 88 couplings per cell, supercells of some thousands of spins): 19 s on 16 vCPUs (AMD EPYC).", "Together these used 1.8 vCPU-hours."]}}